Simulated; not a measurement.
{"formula": "Ag2WO4", "space_group": "Pnnm", "property": "a calculation that gave no result", "of": "the paramagnet's gap, local moments and mass enhancement, from its d electrons' repulsion", "method": {"name": "DFT+DMFT, starting from the crystal as relaxed in r²SCAN", "program": "Quantum ESPRESSO 7.5", "settings": {"double_counting": "following", "bands": "pbesol", "kelvin": 600, "anion_u": true}, "in_general": "Dynamical mean-field theory solves open d shells' density–density repulsion by quantum Monte Carlo, without magnetic order, spin–orbit coupling or correlations between atoms. It starts from DFT, with a fixed U lowering anions' p levels. U is from linear response (±0.5 eV), and J 70% of the atom's. Gaps are mostly within 1 eV of measurement (Fe₂O₃'s is nearly doubled), γ within about threefold. Some Mott insulators stay metallic. This calculation starts from PBEsol's bands. In our tests its gaps on r²SCAN's and PBEsol's bands differed by up to about 0.8 eV, either way. On r²SCAN's its γ was lower in 9 of 10 metals, typically by 15%, and so further below measurement in 8. On r²SCAN's bands over a third of the high-spin oxides of Mn, Fe and Co didn't settle, and so got no values. On PBEsol's, the fluoride MnF₂'s gap is 2 to 4 eV too narrow. Quantum ESPRESSO gives the bands and U. TRIQS gives the orbitals and lattice sums, and w2dynamics the Monte Carlo, which TRIQS repeats. Our own scripts run the loop, fit the self-energy, and derive gaps, masses and γ."}, "notes": ["Its times may leave out other runs that it had begun."], "structure": {"cell": {"a": 6.169, "b": 10.136, "c": 12.125}, "sites": [["Ag", "2a", 0, 0, 0], ["Ag", "2c", 0, 0.5, 0], ["Ag", "4e", 0, 0, 0.2818], ["Ag", "8h", 0.0117, 0.2456, 0.1491], ["W", "4f", 0, 0.5, 0.3558], ["W", "4g", 0.4858, 0.7262, 0], ["O", "4g", 0.2961, 0.3896, 0], ["O", "4g", 0.3391, 0.916, 0], ["O", "8h", 0.1655, 0.6535, 0.3896], ["O", "8h", 0.1823, 0.1748, 0.3867], ["O", "8h", 0.1857, 0.4228, 0.2637]], "relaxed_in": "r²SCAN", "starting_structure": "a calculated one from the Materials Project"}, "notes_on_the_results": {"notes": ["In PBEsol without spin, the d shells of Ag1, Ag2, Ag3 and Ag4 have under 0.25 states in the nearest 1.5 eV of the filled bands or of the empty ones. That is this method's cut-off, so it finds no open shell to correlate."]}, "run_times": {"this_calculation": ["Quantum ESPRESSO, PBEsol ground state with its orbital projections (56 atoms): 3.4 min on 16 vCPUs (AMD EPYC)."]}}